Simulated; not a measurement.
{"formula": "CsGa7", "space_group": "R-3m", "property": "Bader charges", "method": {"name": "r²SCAN, with Bader's analysis of the density", "program": "our DFT code", "known_error": "In our tests on over 100 crystals, our DFT code's and VASP's mean charges of an element differed by 0.01 e in the median, and by about 0.3 e at most, in perchlorates, where our DFT code's match a calculation with all the electrons."}, "notes": ["A Bader charge is not an oxidation state: in a salt it's usually smaller, and in an alloy it also counts how the atoms share the space.", "Our own script averages the atoms' charges, and gives any maximum of the density on a bond between two like atoms of a non-metal or metalloid to those atoms.", "Electrons between the atoms, as in an electride, count as an atom's unless the density has a maximum there."], "values": {"mean_charges_e": {"Cs": 0.7, "Ga": -0.1}, "mean_basin_volumes_Å3": {"Cs": 35.3, "Ga": 21.3}}, "structure": {"cell": {"a": 6.644, "c": 28.889}, "sites": [["Cs", "6c", 0, 0, 0.1936], ["Ga", "6c", 0, 0, 0.4549], ["Ga", "18h", 0.1329, 0.8671, 0.6848], ["Ga", "18h", 0.1396, 0.8604, 0.0752]], "relaxed_in": "r²SCAN", "starting_structure": "a measured one from the Crystallography Open Database"}, "ground_state": {"method": "r²SCAN", "program": "our DFT code", "energy_above_hull_meV_per_atom": 0, "magnetic_order": "none"}, "run_times": {"this_property": ["Our DFT code, r²SCAN single point with Bader charges (16 atoms, 256 k-points): 10 s on 16 vCPUs (AMD EPYC)."]}}